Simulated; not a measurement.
{"formula": "CaRhAl4Si2", "space_group": "P4/mmm", "property": "plasma frequency and Fermi velocity", "method": {"name": "r²SCAN", "program": "The DFT code and BoltzTraP2 26.3.1", "known_error": "In our tests on 28 metals, its plasma frequencies missed the measured ones by 13% in the median and were mostly too high, most of all in the magnets Fe and FeSn, at 1.7 and 2.6 times the measured."}, "notes": ["BoltzTraP2 interpolated the bands from 147 irreducible k-points. The sums over the Fermi surface are at 300 K, without spin–orbit coupling. The plasma frequency is Drude's, unscreened. All electrons are taken to have one mean free path λ, which isn't calculated. Correlations that make electrons heavier are left out."], "structure": {"cell": {"a": 4.122, "c": 8.369}, "sites": [["Ca", "1a", 0, 0, 0], ["Rh", "1b", 0, 0, 0.5], ["Al", "4i", 0, 0.5, 0.3314], ["Si", "2h", 0.5, 0.5, 0.1409]], "relaxed_in": "r²SCAN", "starting_structure": "a calculated one, made by putting other elements into a structure from the Materials Project or the Crystallography Open Database and relaxing it with the learned potential PET-OMat"}, "values": {"plasma_frequency_eV": 3.54, "rms_fermi_velocity_1e5_m_per_s": 7.22, "resistivity_times_mean_free_path_1e-16_ohm_m2": 30.4, "lowest_plasma_frequency_eV": 2.59, "highest_plasma_frequency_eV": 3.93, "resistivity_times_mean_free_path_along_best_axis_1e-16_ohm_m2": 25.1, "resistivity_times_mean_free_path_along_worst_axis_1e-16_ohm_m2": 52.2}, "ground_state": {"method": "r²SCAN", "program": "dft", "energy_above_hull_meV_per_atom": 0, "magnetic_order": "none"}, "notes_on_the_results": {"notes": ["The plasma frequency is 3.93 eV in the ab plane and 2.59 along c, with a root mean square of 3.54. On their own k-mesh, these sums have 0.16 states per eV and atom at the Fermi level.", "The resistivity times λ is 25.1 × 10⁻¹⁶ Ω m² in the ab plane and 52.2 along c, with a harmonic mean of 30.4."]}, "run_times": {"this_property": ["r²SCAN single point with band energies, 2 runs (8 atoms, 294 k-points): 13 s (bands at 65 k-points) and 13 s (bands at 147 k-points) on 4 vCPUs (AMD EPYC).", "r²SCAN single point with band energies (8 atoms, 294 k-points, bands at 320 k-points): 8 s on 16 vCPUs (AMD EPYC).", "BoltzTraP2, band interpolation and Boltzmann transport, 2 runs (8 atoms, 5 bands): 7 s (65 irreducible k-points) and 9 s (147 irreducible k-points) on 4 vCPUs (AMD EPYC).", "Together these used 4.9 vCPU-minutes."]}}